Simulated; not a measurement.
{"material": "amorphous Y₀.₆Ti₀.₄O₁.₇ on monolayer MoS₂", "family": "amorphous insulators on monolayer channels", "design": {"channel": "MoS2", "host": "Y", "guest": "Ti", "share": 0.4, "nitrogen": 0}, "what": "one periodic stack of amorphous Y₀.₆Ti₀.₄O₁.₇ and monolayer MoS₂, with two interfaces", "formula": "Mo12Ti16Y24H8O72S24", "method": "A stack is periodic, with one perfect trigonal prismatic sheet of 12 formula units between the two faces of a film of the insulator. The film was melted and quenched alone by the learned potential PET-MAD, with every mass set to 25 u, and four hydrogens on each face, which extra anions balance (two H₂O in an oxide). Restraints kept it within 21 Å, the anions apart, and each hydrogen on an anion near its face. That potential, with D3's dispersion, laid the sheet on the film and set the stack's height. Then r²SCAN+rVV10 relaxed its atoms for up to about eight steps at Γ, and r²SCAN at one other k-point lined up the sheet and the film's middle by the potentials at their atoms. The insulator's edges are medians over 6 cells of the glass alone, which PET-MAD quenched and r²SCAN relaxed. They are from PBE0 with 1/ε∞ of exact exchange, in one snapshot of PET-MAD's zero-point and 300 K vibrations. The sheet is cut from the 2H crystal, as r²SCAN+rVV10 relaxes that. Its edges are the free sheet's in HSE06, each moved as spin–orbit coupling moves r²SCAN's. The code is our DFT code, but for the crystal, the spin–orbit shifts and the glass's ε∞, which are VASP's.", "check_against_measurements": {"summary": "This method failed its check, against 20 barriers for holes by photoemission on MoS₂ and WS₂ of one or more layers. A change of insulator was 1.31 eV off (root mean square), where 0.5 was allowed and predicting no change gives 1.28. The values were 1.0 eV off, and the worst, one each of TiO₂ and ZnO, 2.5 eV. Three changes of channel on silica were 0.95 eV off, against 0.57. Six conduction edges by internal photoemission were from 0.4 eV too low to 1.4 eV too high. These figures are from before hydrogen was tethered to the anions in the melt. The channel's gap, which the barrier for electrons subtracts, is unchecked, as are the density, the permittivity and the bonds.", "properties": {}}, "caveats": ["The barriers rest on the dipoles of the film's faces, which the potential and the assumed amount of hydrogen set, and the standard errors leave that out. The potential feels no long-range field, and nothing keeps a film unpolarised. So a stack's barriers are for the film's middle, between faces whose own can differ by 2 eV. An insulator that is grown on a sheet may meet it quite differently, and its screening of the sheet's gap isn't included.", "A stack has a gap if r²SCAN gives it over 0.3 eV at its one k-point. The others are averaged in, and the mean is unsound if they are the majority.", "By our own rule, a cell is partly crystallised if its cations' strongest Bragg peak is over half a perfect crystal's. Glassy ones have 0.15 to 0.4 of it, and some lie between.", "The hybrid's gaps of these glasses can miss those of real films by about 2 eV either way. Silica's is 9.9 eV against a measured 8.9 (Afanas'ev and Stesmans, 2000).", "The quick quench leaves defects in some films, such as molecules of water, or silicon with under four anions."], "this_stack": {"electron_barrier_ev": 2.503, "hole_barrier_ev": 0.878, "r2scan_gap_at_one_k_point_ev": 1.955}, "mean_of_all_stacks": {"electron_barrier_ev": 2.565, "hole_barrier_ev": 0.818, "percent_with_a_gap": 100.0}, "partly_crystallised": false, "strongest_bragg_peak_of_the_cations": 0.385, "closest_pair_across_without_hydrogen": {"atoms": "S–O", "angstrom": 3.02}, "hydrogens_on_no_anion": 0, "oxygens_with_two_or_more_hydrogens": 0, "quench_ps": 13.8, "structure_from_learned_potential": {"lattice_angstrom": [[11.0, 0.0, 0.0], [-5.5, 9.526, 0.0], [0.0, 0.0, 23.648]], "sites_fractional": [["Mo", 0.1656, 0.6528, 0.0641], ["S", 0.83, 0.3185, 0.9994], ["S", 0.8329, 0.3187, 0.131], ["Mo", 0.3307, 0.9832, 0.0653], ["S", 0.9972, 0.6509, 0.9991], ["S", 0.9999, 0.653, 0.1306], ["Mo", 0.1654, 0.1509, 0.0643], ["S", 0.8303, 0.817, 0.9982], ["S", 0.8315, 0.8193, 0.1304], ["Mo", 0.3314, 0.4854, 0.0645], ["S", 0.998, 0.1513, 0.9985], ["S", 0.9963, 0.1495, 0.1281], ["Mo", 0.4978, 0.8191, 0.0646], ["S", 0.1654, 0.4861, 0.9983], ["S", 0.1651, 0.4871, 0.1295], ["Mo", 0.4983, 0.3184, 0.0663], ["S", 0.1654, 0.9843, 0.9989], ["S", 0.1647, 0.9846, 0.1304], ["Mo", 0.6651, 0.6519, 0.0651], ["S", 0.3331, 0.3185, 0.9993], ["S", 0.3298, 0.3185, 0.1308], ["Mo", 0.829, 0.983, 0.0638], ["S", 0.4987, 0.6525, 0.999], ["S", 0.4977, 0.6524, 0.1304], ["Mo", 0.666, 0.1513, 0.0658], ["S", 0.3318, 0.8191, 0.9988], ["S", 0.3311, 0.8178, 0.1307], ["Mo", 0.8317, 0.4847, 0.0657], ["S", 0.4987, 0.1513, 0.0019], ["S", 0.498, 0.1506, 0.1315], ["Mo", 0.9977, 0.8181, 0.0646], ["S", 0.6643, 0.4835, 0.0007], ["S", 0.6655, 0.4862, 0.1316], ["Mo", 0.998, 0.3193, 0.064], ["S", 0.6636, 0.9856, 0.999], ["S", 0.6648, 0.984, 0.1306], ["O", 0.8416, 0.6366, 0.6356], ["O", 0.4934, 0.6427, 0.622], ["O", 0.5241, 0.221, 0.877], ["Y", 0.5989, 0.8617, 0.5997], ["O", 0.2367, 0.5014, 0.5634], ["O", 0.3108, 0.4812, 0.3157], ["Ti", 0.7853, 0.5821, 0.3191], ["Y", 0.4566, 0.5327, 0.5427], ["O", 0.3482, 0.028, 0.5809], ["O", 0.1098, 0.0917, 0.6704], ["Ti", 0.3236, 0.9165, 0.6489], ["O", 0.657, 0.3897, 0.6757], ["O", 0.0701, 0.2091, 0.3588], ["O", 0.2212, 0.8695, 0.4943], ["O", 0.8148, 0.2472, 0.4236], ["Ti", 0.2265, 0.2591, 0.6393], ["Y", 0.772, 0.7348, 0.7979], ["O", 0.9858, 0.6591, 0.8032], ["O", 0.9999, 0.4963, 0.6831], ["O", 0.2418, 0.9793, 0.8077], ["Y", 0.2493, 0.5953, 0.6667], ["O", 0.3449, 0.1437, 0.4809], ["O", 0.7013, 0.557, 0.8713], ["O", 0.1438, 0.3578, 0.6557], ["O", 0.7865, 0.9579, 0.4099], ["O", 0.4108, 0.6067, 0.7325], ["O", 0.7573, 0.4082, 0.2834], ["O", 0.0927, 0.0275, 0.2555], ["Ti", 0.6141, 0.2308, 0.725], ["O", 0.7351, 0.4061, 0.785], ["O", 0.173, 0.6983, 0.415], ["O", 0.2891, 0.3711, 0.4809], ["O", 0.5417, 0.5071, 0.786], ["Y", 0.6756, 0.2281, 0.3456], ["Y", 0.9162, 0.1991, 0.6646], ["Ti", 0.3642, 0.9911, 0.3448], ["Y", 0.5508, 0.361, 0.4569], ["Y", 0.9075, 0.0109, 0.5364], ["O", 0.4969, 0.016, 0.3985], ["O", 0.2747, 0.8337, 0.2984], ["O", 0.6873, 0.0218, 0.5231], ["O", 0.4146, 0.8978, 0.8523], ["Y", 0.602, 0.8027, 0.4544], ["O", 0.2288, 0.7464, 0.6092], ["O", 0.7943, 0.24, 0.7311], ["O", 0.4478, 0.6881, 0.3856], ["O", 0.0097, 0.1758, 0.4648], ["Y", 0.2651, 0.6534, 0.3417], ["Ti", 0.8931, 0.1383, 0.4019], ["Ti", 0.4754, 0.531, 0.3726], ["O", 0.8465, 0.1862, 0.3192], ["O", 0.2719, 0.289, 0.8329], ["O", 0.6057, 0.2261, 0.5107], ["O", 0.9724, 0.2302, 0.5678], ["Y", 0.467, 0.8154, 0.7709], ["Y", 0.5399, 0.2579, 0.5976], ["O", 0.1048, 0.3152, 0.237], ["O", 0.3121, 0.3196, 0.7195], ["O", 0.9531, 0.666, 0.4707], ["Ti", 0.3211, 0.4386, 0.7744], ["Y", 0.969, 0.4602, 0.7787], ["O", 0.1698, 0.1679, 0.5609], ["Ti", 0.1298, 0.8083, 0.7689], ["O", 0.232, 0.7218, 0.7506], ["O", 0.564, 0.0543, 0.7746], ["Y", 0.4622, 0.0052, 0.4923], ["Y", 0.9511, 0.5016, 0.4125], ["Y", 0.5608, 0.5373, 0.6851], ["O", 0.6277, 0.5962, 0.3282], ["Y", 0.1864, 0.6578, 0.5227], ["Ti", 0.8585, 0.4739, 0.637], ["O", 0.73, 0.733, 0.7118], ["O", 0.0614, 0.9632, 0.4678], ["O", 0.4112, 0.3411, 0.3837], ["O", 0.7238, 0.4248, 0.3907], ["Y", 0.0701, 0.8448, 0.2869], ["Y", 0.8198, 0.2703, 0.5253], ["O", 0.5585, 0.5755, 0.4464], ["O", 0.8659, 0.6803, 0.2584], ["O", 0.8929, 0.293, 0.851], ["O", 0.4326, 0.7802, 0.5145], ["Y", 0.9342, 0.8613, 0.6675], ["O", 0.8204, 0.9781, 0.6287], ["Y", 0.7861, 0.0964, 0.8012], ["O", 0.1951, 0.9735, 0.372], ["O", 0.0505, 0.4388, 0.4819], ["Ti", 0.1922, 0.0163, 0.5354], ["O", 0.71, 0.7791, 0.5328], ["Y", 0.1469, 0.1088, 0.7634], ["O", 0.4765, 0.2269, 0.7753], ["Y", 0.2071, 0.1785, 0.4212], ["O", 0.6772, 0.8661, 0.8105], ["O", 0.621, 0.4679, 0.5408], ["O", 0.4702, 0.1358, 0.3043], ["O", 0.1738, 0.8893, 0.6912], ["O", 0.0142, 0.8877, 0.5722], ["O", 0.9562, 0.1224, 0.7524], ["O", 0.0499, 0.4692, 0.3354], ["Ti", 0.0319, 0.3064, 0.3068], ["Y", 0.8316, 0.6616, 0.5442], ["Ti", 0.4311, 0.0534, 0.8276], ["O", 0.989, 0.879, 0.7616], ["O", 0.4854, 0.1122, 0.6729], ["O", 0.4512, 0.857, 0.6725], ["Ti", 0.0894, 0.8202, 0.4333], ["O", 0.4126, 0.3619, 0.6142], ["Ti", 0.5907, 0.3892, 0.8216], ["O", 0.9536, 0.7005, 0.3617], ["O", 0.163, 0.4411, 0.7792], ["O", 0.923, 0.5101, 0.5636], ["Ti", 0.1313, 0.3445, 0.5183], ["O", 0.7632, 0.2737, 0.6158], ["H", 0.7765, 0.4163, 0.2435], ["H", 0.3153, 0.4336, 0.2823], ["H", 0.0582, 0.2495, 0.2063], ["H", 0.1333, 0.1272, 0.2525], ["H", 0.9056, 0.3135, 0.8908], ["H", 0.2285, 0.2954, 0.8673], ["H", 0.5378, 0.2183, 0.9174], ["H", 0.7726, 0.5589, 0.8955]]}, "structure_after_r2scan": {"lattice_angstrom": [[11.0, 0.0, 0.0], [-5.5, 9.526, 0.0], [0.0, 0.0, 23.648]], "sites_fractional": [["Mo", 0.2119, 0.6125, 0.0636], ["S", 0.878, 0.2792, 0.9989], ["S", 0.8793, 0.2788, 0.1307], ["Mo", 0.3776, 0.9443, 0.0642], ["S", 0.0437, 0.6113, 0.9981], ["S", 0.046, 0.6134, 0.1304], ["Mo", 0.2116, 0.1114, 0.0639], ["S", 0.8778, 0.778, 0.9974], ["S", 0.8783, 0.7798, 0.1297], ["Mo", 0.3785, 0.4459, 0.0638], ["S", 0.0455, 0.1125, 0.9976], ["S", 0.0441, 0.1107, 0.1287], ["Mo", 0.5447, 0.7788, 0.0639], ["S", 0.2119, 0.4457, 0.9975], ["S", 0.2125, 0.4469, 0.1296], ["Mo", 0.5445, 0.2785, 0.0649], ["S", 0.2118, 0.9451, 0.9977], ["S", 0.2112, 0.9447, 0.1302], ["Mo", 0.7117, 0.6124, 0.064], ["S", 0.3784, 0.2787, 0.9983], ["S", 0.3768, 0.2787, 0.1305], ["Mo", 0.8778, 0.945, 0.0632], ["S", 0.5452, 0.6123, 0.9978], ["S", 0.5449, 0.6124, 0.1301], ["Mo", 0.712, 0.112, 0.0648], ["S", 0.3784, 0.7791, 0.9977], ["S", 0.378, 0.778, 0.1301], ["Mo", 0.8783, 0.4455, 0.065], ["S", 0.5453, 0.1113, 0.9994], ["S", 0.5443, 0.1111, 0.1307], ["Mo", 0.0447, 0.7789, 0.0638], ["S", 0.7117, 0.4444, 0.9989], ["S", 0.7113, 0.4461, 0.1308], ["Mo", 0.0456, 0.2794, 0.064], ["S", 0.7109, 0.9459, 0.9979], ["S", 0.7121, 0.9447, 0.1302], ["O", 0.819, 0.6446, 0.6352], ["O", 0.481, 0.6552, 0.6214], ["O", 0.5142, 0.2355, 0.8792], ["Y", 0.5849, 0.8736, 0.5981], ["O", 0.2217, 0.5132, 0.5637], ["O", 0.2905, 0.4871, 0.3136], ["Ti", 0.7683, 0.5923, 0.3206], ["Y", 0.4406, 0.545, 0.542], ["O", 0.3323, 0.0352, 0.583], ["O", 0.0869, 0.1072, 0.6711], ["Ti", 0.3087, 0.9243, 0.6529], ["O", 0.6398, 0.3994, 0.676], ["O", 0.0548, 0.2211, 0.3595], ["O", 0.2077, 0.8803, 0.4945], ["O", 0.8002, 0.2613, 0.4239], ["Ti", 0.2101, 0.272, 0.6388], ["Y", 0.7566, 0.7509, 0.799], ["O", 0.9857, 0.6722, 0.8011], ["O", 0.9839, 0.5101, 0.6829], ["O", 0.2296, 0.9961, 0.8072], ["Y", 0.2326, 0.6043, 0.6679], ["O", 0.3291, 0.1532, 0.4826], ["O", 0.692, 0.5739, 0.8721], ["O", 0.1266, 0.37, 0.6552], ["O", 0.7681, 0.9702, 0.4072], ["O", 0.4021, 0.6251, 0.7314], ["O", 0.7387, 0.4192, 0.2837], ["O", 0.1031, 0.0485, 0.2519], ["Ti", 0.5957, 0.2436, 0.7265], ["O", 0.7187, 0.4208, 0.7853], ["O", 0.1584, 0.7107, 0.4134], ["O", 0.2727, 0.381, 0.4817], ["O", 0.5253, 0.5225, 0.7874], ["Y", 0.6594, 0.2395, 0.3459], ["Y", 0.9012, 0.2078, 0.665], ["Ti", 0.3484, 0.0029, 0.3456], ["Y", 0.5334, 0.3693, 0.4576], ["Y", 0.8939, 0.0212, 0.5365], ["O", 0.4817, 0.0303, 0.3992], ["O", 0.2568, 0.8449, 0.2988], ["O", 0.6722, 0.0325, 0.5218], ["O", 0.3979, 0.9078, 0.852], ["Y", 0.5874, 0.814, 0.4533], ["O", 0.2181, 0.7583, 0.6111], ["O", 0.7777, 0.2518, 0.7317], ["O", 0.4298, 0.6962, 0.3857], ["O", 0.9923, 0.1863, 0.4653], ["Y", 0.2496, 0.6639, 0.3405], ["Ti", 0.877, 0.151, 0.4017], ["Ti", 0.4582, 0.5399, 0.3735], ["O", 0.8301, 0.1981, 0.3203], ["O", 0.2544, 0.3067, 0.8324], ["O", 0.5891, 0.2361, 0.5116], ["O", 0.9572, 0.2407, 0.5682], ["Y", 0.4597, 0.8354, 0.7676], ["Y", 0.5217, 0.2673, 0.5985], ["O", 0.0551, 0.2844, 0.2333], ["O", 0.297, 0.3364, 0.719], ["O", 0.9409, 0.6754, 0.4716], ["Ti", 0.3086, 0.4573, 0.7733], ["Y", 0.9491, 0.4673, 0.7774], ["O", 0.1534, 0.1763, 0.5614], ["Ti", 0.1185, 0.8284, 0.7666], ["O", 0.2363, 0.7622, 0.7396], ["O", 0.5511, 0.0728, 0.7772], ["Y", 0.4477, 0.015, 0.4934], ["Y", 0.9376, 0.5128, 0.4122], ["Y", 0.5489, 0.5516, 0.6842], ["O", 0.6097, 0.6049, 0.328], ["Y", 0.1705, 0.669, 0.5242], ["Ti", 0.8406, 0.4835, 0.6369], ["O", 0.7167, 0.7459, 0.7131], ["O", 0.0466, 0.9728, 0.4688], ["O", 0.3924, 0.3499, 0.3848], ["O", 0.7092, 0.4374, 0.3907], ["Y", 0.0543, 0.856, 0.2891], ["Y", 0.8028, 0.2791, 0.5255], ["O", 0.5421, 0.5852, 0.4462], ["O", 0.853, 0.6912, 0.2595], ["O", 0.8804, 0.3096, 0.8523], ["O", 0.4179, 0.7885, 0.514], ["Y", 0.9192, 0.8727, 0.6675], ["O", 0.8054, 0.9883, 0.6284], ["Y", 0.7739, 0.1133, 0.803], ["O", 0.1788, 0.9859, 0.3721], ["O", 0.0355, 0.4512, 0.4823], ["Ti", 0.1784, 0.0259, 0.5374], ["O", 0.6968, 0.7912, 0.5311], ["Y", 0.134, 0.1252, 0.7632], ["O", 0.4587, 0.2429, 0.7771], ["Y", 0.1888, 0.1874, 0.4233], ["O", 0.6649, 0.8844, 0.8099], ["O", 0.6038, 0.4777, 0.5405], ["O", 0.4525, 0.1469, 0.3044], ["O", 0.1503, 0.906, 0.6891], ["O", 0.998, 0.8964, 0.5726], ["O", 0.9465, 0.1444, 0.7553], ["O", 0.035, 0.4812, 0.3334], ["Ti", 0.015, 0.3142, 0.3059], ["Y", 0.8149, 0.6711, 0.5442], ["Ti", 0.4165, 0.0657, 0.83], ["O", 0.9746, 0.8932, 0.7635], ["O", 0.4611, 0.1255, 0.6762], ["O", 0.454, 0.8829, 0.6707], ["Ti", 0.0749, 0.8307, 0.4343], ["O", 0.3966, 0.3737, 0.6143], ["Ti", 0.5736, 0.4034, 0.8221], ["O", 0.9349, 0.7117, 0.3631], ["O", 0.1541, 0.4691, 0.7744], ["O", 0.9053, 0.5196, 0.5639], ["Ti", 0.1148, 0.3564, 0.5189], ["O", 0.7456, 0.283, 0.6164], ["H", 0.752, 0.4295, 0.2434], ["H", 0.3096, 0.4454, 0.2815], ["H", 0.0469, 0.191, 0.2324], ["H", 0.1897, 0.1363, 0.2558], ["H", 0.8981, 0.3354, 0.8916], ["H", 0.2086, 0.3125, 0.8661], ["H", 0.5646, 0.2416, 0.9137], ["H", 0.7708, 0.5748, 0.8902]]}, "definitions": "The barrier for holes is the channel's valence edge less the insulator's, and that for electrons is the insulator's conduction edge less the channel's. By our own rule, the glass's valence edge passes over one filled level for every 20 anions, which in oxides usually puts it 0.2 to 0.7 eV under the highest, and with nitrogen can put it further. Its conduction edge passes over up to as many empty levels that are spread over fewer than ten atoms.", "run_times": ["r²SCAN and HSE06 on the channel in our DFT code, 2 runs (3 to 12 atoms): 8 to 30 s each on 16 vCPUs (AMD EPYC, Intel Xeon).", "melt, quench and vibrations of the glass with PET-MAD, 6 runs (100 atoms): 2,021 to 2,573 s each on 4 vCPUs (AMD EPYC).", "r²SCAN relaxation of the glass in our DFT code, 6 runs (100 atoms): 117 to 569 s each on 16 vCPUs (AMD EPYC, Intel Xeon).", "levels of the glass in our DFT code, once with HSE06 and twice with dielectric-dependent PBE0, 6 runs (100 atoms): 233 to 410 s each on 16 vCPUs (AMD EPYC, Intel Xeon).", "melt and quench of the film with PET-MAD, 16 runs (120 atoms): 960 to 2,424 s each on 4 vCPUs (AMD EPYC, Intel Xeon).", "relaxation of the sheet on the film with PET-MAD and D3, 16 runs (156 atoms): 257 to 1,316 s each on 4 vCPUs (AMD EPYC, Intel Xeon).", "r²SCAN+rVV10 relaxation of the stack in our DFT code, 15 runs (156 atoms): 80 to 132 s each on 16 vCPUs (AMD EPYC, Intel Xeon).", "r²SCAN+rVV10 relaxation of the stack in our DFT code, with no result as it stopped with an error, 2 runs: 105 to 126 s each on 16 vCPUs (AMD EPYC)."]}